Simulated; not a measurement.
{"formula": "Cd2SnSiAs4", "space_group": "I-4", "property": "orbital make-up of the electronic states", "method": {"name": "r²SCAN+rVV10, with Löwdin's projections of the states", "program": "our DFT code", "known_error": "In our tests on 61 crystals, our DFT code and VASP agreed within 0.05 eV on a centre and 1 point on a share nine times in ten, but another choice of orbitals often changes a share by 10 to 60% of itself, and typically moves a centre by 0.1 eV, or by 0.3 for an early metal's d and 0.7 for a metal's p."}, "notes": ["Our DFT code projects the states on free atoms' orbitals, made orthogonal by Löwdin's method, and our own script averages over energy, so counts and shares are approximate.", "A shell's centre is the mean energy of the middle 80% of its filled states, over all its element's atoms, and its marks are the means around their 10% and 90% points. Its count includes its share of the bonds, so a formally empty shell has one too.", "In our tests against measurement (in arXiv:1505.05245 and arXiv:2007.11150), r²SCAN put the d states of Zn and Cd 1.6 to 3.2 eV too high.", "Energies are from the valence-band top, and states are counted down to −17 eV. A shell may have gaps between its marks, so its centre is a mean and needn't be a level. Weight in a distant band can pull a mark far out, and the centre too.", "The shares of the highest filled and the lowest empty state are means over any states that are degenerate with them. Those within 0.3 eV can differ, since a flatter band nearby can outweigh that state.", "The rest of the states lies in shells that aren't named, such as most elements' outer s, or in no orbital, as between the atoms. At the lowest empty state it is so large that the named shells are a poor description. Most metals' empty p shells aren't projected on, so their neighbours' counts and shares take in part of that weight.", "These states are calculated without spin–orbit coupling, which would split Sn 5p."], "caution": "Some of these results are doubtful; see the notes after them.", "values": {"filled_shells": {"Cd 4d": {"electrons_per_atom": 10.0, "centre_eV": -8.46, "lower_mark_eV": -8.7, "upper_mark_eV": -8.1}, "Sn 5s": {"electrons_per_atom": 1.3, "centre_eV": -7.97, "lower_mark_eV": -12.0, "upper_mark_eV": -4.9}, "Sn 5p": {"electrons_per_atom": 2.2, "centre_eV": null, "lower_mark_eV": null, "upper_mark_eV": -1.4}, "Si 3p": {"electrons_per_atom": 2.4, "centre_eV": null, "lower_mark_eV": null, "upper_mark_eV": -2.1}, "As 4s": {"electrons_per_atom": 1.7, "centre_eV": -10.77, "lower_mark_eV": -12.5, "upper_mark_eV": -5.0}, "As 4p": {"electrons_per_atom": 4.0, "centre_eV": -2.63, "lower_mark_eV": -6.4, "upper_mark_eV": -0.6}}, "shares_within_0.3_eV_of_the_valence_band_top_percent": {"As 4p": 88, "Cd 4d": 3, "Sn 5p": 3, "Si 3p": 1, "As 4s": 1, "the rest": 5}, "shares_within_0.3_eV_of_the_conduction_band_bottom_percent": {"As 4s": 28, "As 4p": 20, "Sn 5s": 13, "Sn 5p": 1, "the rest": 38}, "shares_of_the_highest_filled_state_percent": {"As 4p": 88, "Sn 5p": 4, "Cd 4d": 3, "As 4s": 1, "the rest": 4}, "shares_of_the_lowest_empty_state_percent": {"As 4s": 34, "Sn 5s": 14, "As 4p": 9, "the rest": 43}}, "structure": {"cell": {"a": 5.999, "c": 11.454}, "sites": [["Cd", "2a", 0, 0, 0], ["Cd", "2c", 0, 0.5, 0.25], ["Sn", "2b", 0, 0, 0.5], ["Si", "2d", 0, 0.5, 0.75], ["As", "8g", 0.228, 0.2697, 0.6333]], "relaxed_in": "r²SCAN+rVV10", "starting_structure": "a calculated one, made by putting other elements into a structure from the Materials Project or the Crystallography Open Database and relaxing it with the learned potential PET-OMat"}, "ground_state": {"method": "r²SCAN+rVV10", "program": "our DFT code", "energy_above_hull_meV_per_atom": 2, "magnetic_order": "none"}, "notes_on_the_results": {"notes": ["Part of Sn 5p lies far down, among the s bands, which pull its lower mark down to −11.3 eV, and can pull its centre too, which comes out at −4.30 eV, so neither is given as a value.", "Part of Si 3p lies far down, among the s bands, which pull its lower mark down to −11.3 eV, and can pull its centre too, which comes out at −5.19 eV, so neither is given as a value.", "At the conduction-band bottom the band is so light that few k-points lie near it, so the shares within 0.3 eV of it may be off by 10 points.", "The remaining notes are on the crystal's structure and ground state.", "At its size, the gap in r²SCAN+rVV10 is typically 20 to 40% too narrow, by our tests, and can be under half the real one."]}, "run_times": {"this_property": ["Our DFT code, r²SCAN+rVV10 single point with density of states (8 atoms, 6×6×6 k-mesh, 11×11×11 k-mesh for the density of states): 31 s on 16 vCPUs (Intel Xeon)."]}}